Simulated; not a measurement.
{"formula": "Ba2NbO3N", "space_group": "Cmcm", "property": "lattice thermal conductivity", "of": {"temperature_K": 300}, "method": {"name": "harmonic phonons by finite displacements in r²SCAN", "program": "Our DFT code for the forces and phonopy 4.13 for the interpolation, with our own scripts for the force constants and sums", "known_error": "In our tests of r²SCAN, 11 of 136 crystals with a measured structure had an imaginary mode, and in 7 crystals whose lowest mode was at 20i to 73i cm⁻¹, VASP's lay within 9 cm⁻¹ of it."}, "notes": ["Wavevectors q are in the reciprocal axes of the conventional cell."], "values": {"conductivity_W_per_m_K": null}, "structure": {"cell": {"a": 13.376, "b": 5.87, "c": 5.829}, "sites": [["Ba", "8g", 0.1449, 0.2356, 0.25], ["Nb", "4c", 0, 0.7291, 0.25], ["O", "4a", 0, 0, 0], ["O", "8g", 0.151, 0.7602, 0.25], ["N", "4b", 0, 0.5, 0]], "relaxed_in": "r²SCAN", "starting_structure": "a calculated one from the Open Quantum Materials Database"}, "ground_state": {"method": "r²SCAN", "program": "our DFT code", "energy_above_hull_meV_per_atom": 0, "magnetic_order": "none"}, "notes_on_the_results": {"notes": ["No conductivity was calculated, since the Boltzmann equation needs every phonon to be real.", "There are imaginary modes at 2 of the 6 wavevectors that were calculated. The lowest calculated mode is 192i cm⁻¹ at the zone-boundary point q = (1, 0, 0). It has 41% of its kinetic energy on Nb, 40% on O and 19% on N, and moves the atoms mostly along c. O moves furthest. So the crystal would distort at 0 K, unless zero-point motion prevents it. Heat can make such a structure stable, which harmonic phonons can't show.", "The remaining notes are on the crystal's structure and ground state.", "At its size, the gap in r²SCAN is typically 20 to 40% too narrow, by our tests, and can be under half the real one."]}, "run_times": {"this_property": ["Our DFT code, r²SCAN single point (14 atoms, 256 k-points): 27 s on 4 vCPUs (AMD EPYC).", "Our DFT code, r²SCAN single point, 63 runs: from 16 s (14 atoms, 256 k-points) to 79 s (28 atoms, 128 k-points) on 16 vCPUs, summing to 35 min.", "Our DFT code, r²SCAN DFPT permittivity and Born charges with their ground state (14 atoms, 120 k-points, 675-point k-mesh for the density and further k-points of its own for the field's response): 2.5 min on 16 vCPUs (AMD EPYC).", "phonopy, phonon spectrum and thermal properties from given force constants (14 atoms): 4 s on 4 vCPUs (AMD EPYC).", "phonopy, phonon density of states from given force constants (14 atoms): 3 s on 4 vCPUs (AMD EPYC).", "Together these used 10 vCPU-hours."]}}